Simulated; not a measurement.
{"subject": "GaN with Ca on 2.78% of the Ga sites (1.2×10²¹ cm⁻³)", "series": ["Dopants on 2.78% of the Ga sites of GaN (1.2×10²¹ cm⁻³)", "Ca on Ga in GaN"], "host": {"name": "GaN", "space_group": "P6_3mc", "conventional_vectors_ang": {"a": [1.592, 2.757, 0.0], "b": [1.592, -2.757, 0.0], "c": [0.0, 0.0, -5.184]}, "about": "Its lattice was relaxed beforehand in our DFT code, with r²SCAN.", "conduction_edge_at": "Γ", "valence_edge_at": "Γ"}, "cell": {"about": "One neutral dopant in a periodic cell with the undoped lattice, so the dopants form an ordered array, all of them substitutional, with no pairs, clusters or compensating defects. It doesn't show whether so much can be dissolved, or how much of it would be active in a real sample. In particular, one neutral dopant can't form a negative DX centre by taking another's electron.", "formula": "Ga35N36Ca", "nearest_dopants_apart_ang": 9.6, "vectors_ang": [[4.776, -8.272, 0.0], [-4.776, -8.272, 0.0], [0.0, 0.0, -10.369]]}, "structure": {"method": "r²SCAN in VASP 6.6.1 (our patched build), on a k-mesh of 3×3×3, through Γ, with our own optimiser. PBEsol first relaxed 6 starts with no symmetry in a cell of 72 atoms: the dopant on its site, with its neighbours moved out or in, with a bond broken in either of two ways, and shaken. r²SCAN then relaxed the lowest few there, each with the symmetry that it nearly had, and the best once more with no symmetry and a bond stretched. A form with less symmetry is taken only if it's lower by about 0.03 eV. In r²SCAN, a dopant whose valence differs from the replaced atom's began with a moment, and unless one is given lost it, or was lower without it. A hybrid's own relaxation, which wasn't run, might trap a carrier that this leaves free.", "site": "Ga site, beside 4 N", "point_group": "3m", "keeps_the_site's_symmetry": true, "dopant's_move_ang": 0.1, "bonds_ang": ["N 2.213", "N 2.213", "N 2.213", "N 2.240"], "moment_bohr_magnetons": 1.0, "the_replaced_atom's_bonds_ang": ["N 1.946", "N 1.946", "N 1.946", "N 1.954"], "atoms_near_the_dopant_ang": ["Ca 0.000 0.000 0.000", "N 0.000 2.118 -0.644", "N -1.834 -1.059 -0.644", "N 1.834 -1.059 -0.644", "N 0.000 0.000 2.240", "N 0.000 0.000 -3.077", "Ga 0.000 1.893 -2.542", "Ga -1.639 -0.946 -2.542", "Ga 1.639 -0.946 -2.542", "Ga -1.609 -2.784 0.108", "Ga 1.606 2.785 0.108", "Ga 1.609 -2.784 0.108", "Ga 3.215 -0.002 0.108", "Ga -1.606 2.785 0.108", "Ga -3.215 -0.002 0.108", "Ga 0.000 1.832 2.730", "Ga -1.587 -0.916 2.730", "Ga 1.587 -0.916 2.730", "N 0.000 -3.674 -0.541", "N 3.182 1.837 -0.541", "N -3.182 1.837 -0.541", "N -1.592 -2.755 2.057", "N 1.590 2.757 2.057", "N 1.592 -2.755 2.057", "N 3.182 -0.001 2.057", "N -1.590 2.757 2.057", "N -3.182 -0.001 2.057"]}, "lattice_strain": {"method": "r²SCAN in VASP 6.6.1 (our patched build): the doped cell's stress, less the undoped cell's and corrected for the plane waves' cutoff and the forces left on its atoms, over the host's stiffness. This is the strain that would free the cell, to first order, averaged over the dopant's orientations. It includes the free carriers' own effect. The bands below are at the undoped lattice, and the gap's further change is the undoped host's under this strain, in r²SCAN.", "known_error": "Against measured lattices, for 17 dopants in Si, Ge, diamond, GaAs, GaSb and two oxides, the median error in the strain over the dopants' density was 0.25 Å³, or 9%, with every sign right, which passed our check. In those oxides, Nb's in SrTiO₃ was 1% too large, and Sn's in In₂O₃ 37% too small. It has no layered host.", "mean_linear_strain_percent": 0.441, "by_axis_percent": {"across c": 0.482, "along c": 0.358}, "linear_strain_over_the_dopants'_density_ang3": 3.61, "gap's_further_change_eV": -0.087}, "bands": {"method": "Each method is a self-consistent run in VASP 6.6.1 (our patched build) on the structure above, with a Gaussian smearing of 0.08 eV and no spin–orbit coupling. Our own script unfolds its orbitals by projecting them on the host's Bloch states. A doped cell's band edge is where most of the weight of the host's edge state has gone, so the dopant's own states may lie in the gap beyond it. Where the dopant splits degenerate states, an edge or valley is the mean of those that fold onto one k-point of the cell. Changes are from the same cell with no dopant, and an edge's own shift is against the mean potential at the cores of the host's atoms beyond the dopant's neighbours. A share on an atom is that of the weight within all the atoms' spheres. Carriers count as free where over half of their orbital (or 35%, if that gives a whole number of them) lies on the host's few states nearest the edge, or nearly all on its nearest dozen, and the edge itself holds some. Two filled orbitals that share one such state evenly count as one. The plane waves reach 430 eV, with the PAW files Ca_sv, Ga_d_GW and N_GW. Levels are from the doped cell's valence edge, and their ranges are over the k-points that were run. The dopant's own are the states with over a quarter of their weight on it, within the energies that were looked at. For these levels, an edge that isn't well defined is taken as the undoped cell's, aligned by the potential at the cores, or, in a cell with no free carriers or partly filled band, as its lowest empty level, if that is higher.", "known_error": "Which of a dopant's carriers are bound, and its own levels, weren't checked against measurements, and one dopant in a cell can't be a mixture of charge states. Mo on 6.25% of In₂O₃'s In sites has no free electrons here in HSE06, though measured Mo-doped films have 2 to 5×10²⁰ cm⁻³. In our tests on F in ZnO and Al in Si, a cutoff of 620 eV with finer grids moved the meta-GGAs' change of gap, Fermi level and mass by at most 1%. For Al in 54 atoms of Si, a finer k-mesh moved HSE06's by 3%, 1% and under 1%. The array's shape matters. For 147 dopants in two shapes of cell, scaled to one concentration, r²SCAN's change of gap differed by a median of 0.012 eV (28% of it), and for one in ten by over 0.04 eV, or more than its own size. ", "HSE06, a screened hybrid": {"k_mesh": "2×2×2, shifted off Γ", "spin": "It was started with a moment, and the array's moments are all parallel. An edge's level is the two spins' mean.", "outcome": "It gives no free carriers to the host's bands. The Fermi level lies in a partly filled band of the dopant's own making.", "moment_bohr_magnetons": {"cell": 1.0, "in_the_dopant's_sphere": 0.04, "in_its_neighbours'": 0.51}, "undoped_gap_eV": 3.199, "conduction_edge": {"shift_eV": 0.076, "weight_kept_percent": 97, "on_the_dopant_percent": 0.2, "minority_spin_over_majority_eV": 0.013}, "valence_edge": {"note": "It isn't well defined, since the dopant spreads its weight over levels that lie well apart.", "split_in_the_minority_spin_between": [{"shift_eV": -0.087, "weight_percent": 69}, {"shift_eV": 0.456, "weight_percent": 27}]}, "valence_band_at_the_level_that_one_hole_for_each_dopant_would_reach": {"slope_over_the_undoped_band's": 0.96, "at_each_pair_of_k_points": [0.98, 0.95], "with_only_the_seven_nearest_put_down_to_the_array": 0.94, "with_the_array's_own_slowing": 0.81, "weight_kept_percent": 82, "on_the_dopant_percent": 0.3, "on_the_replaced_atom_when_undoped_percent": 0.6}, "impurity_bands_in_the_gap": [{"spin": "minority", "range_at_its_few_k_points_eV": [0.09, 0.46], "on_the_dopant_percent": 7, "on_its_neighbours_percent": 49, "can_hold_electrons": 1}, {"spin": "minority", "mean_eV": 0.5, "range_eV": [0.45, 0.51], "filled_percent": 15, "on_the_dopant_percent": 8, "on_its_neighbours_percent": 49, "can_hold_electrons": 1}], "energies_looked_at_eV": [-1.2, 6.8], "notes": ["Its k-mesh is too coarse to give a wide band's mean level or filling, and may part one such band into several entries."]}, "r²SCAN, a meta-GGA": {"k_mesh": "4×4×4, shifted off Γ", "spin": "It was started with a moment, and the array's moments are all parallel. An edge's level is the two spins' mean.", "outcome": "The dopant mixes so strongly with the host's valence band that its holes are neither clearly free nor clearly bound, so they are given no number, Fermi level or mass.", "moment_bohr_magnetons": {"cell": 1.0, "in_the_dopant's_sphere": 0.04, "in_its_neighbours'": 0.46}, "undoped_gap_eV": 2.327, "conduction_edge": {"shift_eV": 0.081, "weight_kept_percent": 97, "on_the_dopant_percent": 0.2, "minority_spin_over_majority_eV": 0.018}, "valence_edge": {"note": "It isn't well defined, since the dopant spreads its weight over levels that lie well apart.", "split_in_the_minority_spin_between": [{"shift_eV": -0.11, "weight_percent": 48}, {"shift_eV": 0.164, "weight_percent": 48}]}, "impurity_bands_in_the_gap": [{"spin": "minority", "mean_eV": 0.18, "range_eV": [0.14, 0.2], "filled_percent": 9, "on_the_dopant_percent": 7, "on_its_neighbours_percent": 46, "can_hold_electrons": 1}], "energies_looked_at_eV": [-1.2, 5.9]}, "TASK, a meta-GGA made for band gaps": {"k_mesh": "4×4×4, shifted off Γ", "spin": "It was started with a moment, and the array's moments are all parallel. An edge's level is the two spins' mean.", "outcome": "The dopant mixes so strongly with the host's valence band that its holes are neither clearly free nor clearly bound, so they are given no number, Fermi level or mass.", "moment_bohr_magnetons": {"cell": 1.0, "in_the_dopant's_sphere": 0.04, "in_its_neighbours'": 0.49}, "undoped_gap_eV": 2.987, "conduction_edge": {"shift_eV": 0.085, "weight_kept_percent": 96, "on_the_dopant_percent": 0.2, "minority_spin_over_majority_eV": 0.011}, "valence_edge": {"note": "It isn't well defined, since the dopant spreads its weight over levels that lie well apart.", "split_in_the_minority_spin_between": [{"shift_eV": -0.115, "weight_percent": 46}, {"shift_eV": 0.167, "weight_percent": 50}]}, "impurity_bands_in_the_gap": [{"spin": "minority", "mean_eV": 0.18, "range_eV": [0.14, 0.2], "filled_percent": 10, "on_the_dopant_percent": 7, "on_its_neighbours_percent": 46, "can_hold_electrons": 1}], "energies_looked_at_eV": [-1.2, 6.6]}, "LAK, a meta-GGA made for gaps and bonding": {"k_mesh": "4×4×4, shifted off Γ", "spin": "It was started with a moment, and the array's moments are all parallel. An edge's level is the two spins' mean.", "outcome": "The dopant mixes so strongly with the host's valence band that its holes are neither clearly free nor clearly bound, so they are given no number, Fermi level or mass.", "moment_bohr_magnetons": {"cell": 1.0, "in_the_dopant's_sphere": 0.04, "in_its_neighbours'": 0.47}, "undoped_gap_eV": 2.704, "conduction_edge": {"shift_eV": 0.078, "weight_kept_percent": 97, "on_the_dopant_percent": 0.2, "minority_spin_over_majority_eV": 0.017}, "valence_edge": {"note": "It isn't well defined, since the dopant spreads its weight over levels that lie well apart.", "split_in_the_minority_spin_between": [{"shift_eV": -0.107, "weight_percent": 48}, {"shift_eV": 0.166, "weight_percent": 48}]}, "valence_band_at_the_level_that_one_hole_for_each_dopant_would_reach": {"slope_over_the_undoped_band's": 0.91, "at_each_pair_of_k_points": [0.94, 0.9], "with_only_the_seven_nearest_put_down_to_the_array": 0.89, "with_the_array's_own_slowing": 0.74, "weight_kept_percent": 78, "on_the_dopant_percent": 0.7, "mostly_in_its_shell": "d", "on_the_replaced_atom_when_undoped_percent": 0.7}, "impurity_bands_in_the_gap": [{"spin": "minority", "mean_eV": 0.18, "range_eV": [0.14, 0.2], "filled_percent": 10, "on_the_dopant_percent": 7, "on_its_neighbours_percent": 46, "can_hold_electrons": 1}], "energies_looked_at_eV": [-1.2, 6.3]}}, "run_times": ["PBEsol relaxation of a doped cell in VASP, 6 runs (72 atoms): 322 to 546 s each on 8 vCPUs (AMD EPYC).", "r²SCAN relaxation of a doped cell in VASP, 2 runs (72 atoms): 2,370 to 3,991 s each on 32 vCPUs (AMD EPYC, Intel Xeon).", "r²SCAN stress of the doped cell in VASP (72 atoms): 1,988 s on 32 vCPUs (AMD EPYC).", "r²SCAN stress of the undoped cell in VASP (72 atoms): 1,256 s on 16 vCPUs (AMD EPYC).", "r²SCAN bands of the doped cell in VASP (72 atoms): 1,033 s on 32 vCPUs (AMD EPYC).", "r²SCAN bands of the undoped cell in VASP (72 atoms): 516 s on 32 vCPUs (AMD EPYC).", "TASK bands of the doped cell in VASP (72 atoms): 1,608 s on 32 vCPUs (AMD EPYC).", "TASK bands of the undoped cell in VASP (72 atoms): 587 s on 32 vCPUs (AMD EPYC).", "LAK bands of the doped cell in VASP (72 atoms): 1,824 s on 32 vCPUs (AMD EPYC).", "LAK bands of the undoped cell in VASP (72 atoms): 595 s on 32 vCPUs (AMD EPYC).", "HSE06 bands of the doped cell in VASP (72 atoms): 13,906 s on 32 vCPUs (AMD EPYC).", "HSE06 bands of the undoped cell in VASP (72 atoms): 4,705 s on 32 vCPUs (AMD EPYC)."]}